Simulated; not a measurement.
{"formula": "FePtO2", "space_group": "R-3m", "property": "relaxed structure and formation energy", "method": {"name": "r²SCAN+U (U = 2.5 eV on Fe)", "program": "dft", "known_error": "On oxides and halides with a U in our tests, it missed measured formation enthalpies by 0.03 eV per atom and volumes by 1% on average. Its competing phases and elements may have used any of our builds. Put on one zero, their energies agreed within 0.13 meV per atom in nine of ten, but about one magnetic run in fifty ended in another state."}, "notes": ["A learned potential took the relaxation's first steps, and DFT finished it. No distortion of lower symmetry was looked for, except any that an order of spins or orbitals brings, so the crystal may be unstable against one.", "The values with spin–orbit coupling rest on a further run, with no atom moved and the spins started along c. All the others leave it out.", "The hull is built from a list of measured and predicted phases of these elements, in the same method. Most of those were relaxed by a learned potential and then loosely by DFT, which in a few left the potential's cell as it was.", "The energies of the metals with a U, and of O₂, F₂ and Cl₂, each have a shift that is fitted to measured formation enthalpies.", "The states at the Fermi level are averaged over about 0.1 eV.", "The formation energy is relative to Fe's fitted energy, fcc Pt and O₂'s fitted energy.", "Our list of phases has no other structure of this formula, so none was compared.", "The relaxed crystal is itself among the listed phases, one from the Materials Project.", "r²SCAN+U can choose the wrong magnetic order, or give one to a crystal that really has none."], "caution": "Some of these results are doubtful; see the notes after them.", "values": {"formation_energy_eV_per_atom": -1.136, "energy_above_hull_meV_per_atom": 72, "band_gap_eV": 0.0, "states_at_fermi_level_per_eV_per_atom": 0.11, "unenhanced_sommerfeld_coefficient_mJ_per_K2_per_mol_of_atoms": 0.27, "density_g_per_cm3": 10.11, "volume_Å3_per_atom": 11.61, "magnetic_order": "antiferromagnetic", "kind_of_order_is_decided_in_this_method": true, "net_moment_μB_per_formula_unit": 0.0, "formation_energy_with_spin_orbit_eV_per_atom": -1.133, "band_gap_with_spin_orbit_eV": 0.0, "states_at_fermi_level_with_spin_orbit_per_eV_per_atom": 0.12, "dimensions_of_bonding": 3, "is_polar": false, "nearest_neighbours_Å": {"Fe–O": 2.01, "Pt–O": 2.01}, "neighbours": {"Fe": "6 O at 2.01 Å [FeO₆ octahedron, angles 85 to 95°]", "Pt": "2 O at 2.01 Å (180° apart) and 6 Pt at 2.96 Å", "O": "3 Fe at 2.01 Å and 1 Pt at 2.01 Å"}, "shortest_distances_of_other_pairs_Å": {"Fe–Fe": 2.96, "Fe–Pt": 3.51}, "lowest_mixture_of_other_formulas": [{"formula": "Fe2O3", "space_group": "R-3c", "share_of_atoms": 0.625, "formation_energy_eV_per_atom": -1.703, "structure_is_from": "the Materials Project"}, {"formula": "Pt3O4", "space_group": "Pm-3n", "share_of_atoms": 0.219, "formation_energy_eV_per_atom": -0.66, "structure_is_from": "the Materials Project"}, {"formula": "Pt", "share_of_atoms": 0.156}], "energy_above_that_mixture_meV_per_atom": 72}, "structure": {"cell": {"a": 2.959, "c": 18.379}, "sites": [["Fe", "3a", 0, 0, 0], ["Pt", "3b", 0, 0, 0.5], ["O", "6c", 0, 0, 0.3907]], "relaxed_in": "r²SCAN+U (U = 2.5 eV on Fe)", "before_relaxation": {"source": "a calculated one from the Open Quantum Materials Database", "space_group": "R-3m", "cell": {"a": 2.931, "c": 18.576}, "sites": [["Fe", "3a", 0, 0, 0], ["Pt", "3b", 0, 0, 0.5], ["O", "6c", 0, 0, 0.3914]]}}, "notes_on_the_results": {"notes": ["Through its 6 O, Fe shares edges with 6 Fe. That count leaves out Pt.", "In its magnetic order, a distortion strains the crystal by up to 0.3% and shifts atoms by up to 0.01 Å, which is averaged out in the structure that is given.", "Occupations of the d shells' natural orbitals, out of 1 for each spin, with U = 2.5 eV on Fe: Fe, majority 1.00 × 3, 0.99 × 2 and minority 0.29, 0.28, 0.11, 0.10, 0.06.", "The electrons with a U may settle in several states, and this is the lowest that a search found in this cell.", "Its electrons could fill whole bands, but these overlap the next by at least 1.15 eV.", "The crystal comes out as a metal with its U, which suits insulators: a U favours moments, and an order of charges or orbitals that would open a gap can be missed."]}, "run_times": {"relaxation_and_ground_state": ["The learned potential PET-OMat, first guess at the structure, which DFT may not use (4 atoms): 12 s on 4 vCPUs (AMD EPYC).", "r²SCAN+U single point, 22 runs (spin-polarised): from 6 s (4 atoms, 256 k-points) to 18 s (8 atoms, 392 k-points, light settings) on 4 vCPUs (AMD EPYC), summing to 4.4 min.", "r²SCAN+U single point, 9 runs (spin-polarised): from 6 s (16 atoms, 196 k-points, light settings) to 89 s (16 atoms, 1,568 k-points) on 16 vCPUs (AMD EPYC), summing to 3.4 min.", "r²SCAN+U search for the lowest filling of the orbitals, 4 runs (spin-polarised, light settings): from 7 s to 85 s (both of those: 4 atoms, 50 k-points) on 4 vCPUs (AMD EPYC), summing to 1.9 min.", "r²SCAN+U relaxation, 2 runs (4 atoms, spin-polarised): 18 s (800 k-points, 6 steps) and 52 s (1,024 k-points, 7 steps) on 4 vCPUs (AMD EPYC).", "r²SCAN+U relaxation, 7 runs (spin-polarised): from 17 s (16 atoms, 224 k-points, 6 steps) to 2.9 min (16 atoms, 1,568 k-points, 5 steps) on 16 vCPUs, summing to 5.2 min.", "r²SCAN+U single point, 2 runs (4 atoms): 8 s (722 k-points, light settings) and 38 s (256 k-points, spin-polarised) on 4 vCPUs (AMD EPYC).", "r²SCAN+U single point with band energies (16 atoms, 1,568 k-points, bands at 320 k-points, spin-polarised): 1.7 min on 16 vCPUs (AMD EPYC).", "r²SCAN+U single point with density of states (16 atoms, 100 k-points, 800-point k-mesh for the density of states, spin-polarised): 28 s on 16 vCPUs (AMD EPYC).", "r²SCAN+U+SOC single point with density of states (16 atoms, 100 k-points, 800-point k-mesh for the density of states): 66 s on 16 vCPUs (AMD EPYC).", "Together these used 3.7 vCPU-hours."]}}